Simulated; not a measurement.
{"formula": "VW6Mo5", "space_group": "Immm", "property": "orbital make-up of the electronic states", "method": {"name": "r²SCAN, with Löwdin's projections of the states", "program": "our DFT code", "known_error": "In our tests on 61 crystals, our DFT code and VASP agreed within 0.05 eV on a centre and 1 point on a share nine times in ten, but another choice of orbitals often changes a share by 10 to 60% of itself, and typically moves a centre by 0.1 eV, or by 0.3 for an early metal's d and 0.7 for a metal's p."}, "notes": ["Our DFT code projects the states on free atoms' orbitals, made orthogonal by Löwdin's method, and our own script averages over energy, so counts and shares are approximate.", "A shell's centre is the mean energy of the middle 80% of its filled states, over all its element's atoms, and its marks are the means around their 10% and 90% points. Its count includes its share of the bonds, so a formally empty shell has one too.", "Energies are from the Fermi level, and states are counted down to −17 eV. A shell may have gaps between its marks, so its centre is a mean and needn't be a level. Weight in a distant band can pull a mark far out, and the centre too.", "Densities of states are of both spins, and are converged to about 5%, except beside narrow peaks and in dips. Those at the Fermi level are averaged over about 0.1 eV, so beside a steep edge they take in its tail.", "The rest of the states lies in shells that aren't named, such as most elements' outer s, or in no orbital, as between the atoms. Most metals' empty p shells aren't projected on, so their neighbours' counts and shares take in part of that weight.", "These states are calculated without spin–orbit coupling, which would split W 5d."], "values": {"filled_shells": {"V 3d": {"electrons_per_atom": 3.9, "centre_eV": -1.98, "lower_mark_eV": -4.2, "upper_mark_eV": -0.7}, "W 5d": {"electrons_per_atom": 4.8, "centre_eV": -2.96, "lower_mark_eV": -5.0, "upper_mark_eV": -1.2}, "Mo 4d": {"electrons_per_atom": 5.2, "centre_eV": -3.04, "lower_mark_eV": -5.1, "upper_mark_eV": -1.2}}, "states_at_the_fermi_level_per_eV_per_atom": 0.44, "mean_states_per_eV_per_atom_in_ranges_from_the_fermi_level": {"−1.5 to 0 eV": 0.65, "−0.3 to 0 eV": 0.4, "0 to 0.3 eV": 0.47, "0 to 1.5 eV": 0.72}, "shares_at_the_fermi_level_percent": {"Mo 4d": 40, "W 5d": 34, "V 3d": 11, "the rest": 15}, "states_at_the_fermi_level_per_eV_per_atom_of_its_element": {"V 3d": 0.57, "W 5d": 0.3, "Mo 4d": 0.42}}, "structure": {"cell": {"a": 4.45, "b": 6.285, "c": 13.346}, "sites": [["V", "2a", 0, 0, 0], ["W", "4h", 0, 0.2525, 0.5], ["W", "8l", 0, 0.2487, 0.1657], ["Mo", "2d", 0.5, 0, 0.5], ["Mo", "4i", 0, 0, 0.3334], ["Mo", "4j", 0.5, 0, 0.1659]], "relaxed_in": "r²SCAN", "starting_structure": "a calculated one from the Alexandria database"}, "ground_state": {"method": "r²SCAN", "program": "our DFT code", "energy_above_hull_meV_per_atom": 7, "magnetic_order": "none"}, "notes_on_the_results": {"notes": ["Within 1.5 eV of the Fermi level the density of states, per eV and atom and averaged over about 0.1 eV, is highest (1.22) at the lower end of that range. Within 1.5 eV of the Fermi level it is lowest (0.40) at −0.15 eV."]}, "run_times": {"this_property": ["Our DFT code, r²SCAN single point with density of states (12 atoms, 9×9×9 k-mesh, 16×16×16 k-mesh for the density of states): 71 s on 16 vCPUs (AMD EPYC)."]}}